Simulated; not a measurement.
{"property": "hyperfine couplings of a paramagnetic defect, as ESR and ENDOR would see them", "host": "monoclinic HfO₂", "formula": "HfO2", "defect": "Ca on a site of Hf next to Ti on a site of Hf", "symbol": "Ca_Hf–Ti_Hf", "charge": -1, "spin_S": "1/2", "method": "Every coupling is calculated by DFT, and not measured, in the plane-wave PAW program VASP 6.6.1 (a patched build), with the tensors as in Szász, Hornos, Marsman and Gali (Phys. Rev. B 88, 075202). Each is under its method's name: the screened hybrid HSE06; DD-PBE0, an unscreened hybrid with a share of 1/ε∞ = 0.22 of exact exchange (with ε∞ from r²SCAN in our DFT code); the meta-GGA r²SCAN; or the GGA PBEsol. With less exact exchange a trapped carrier tends to spread further. The cell has 144 sites, on r²SCAN's lattice from our DFT code, with the Γ point alone, a cutoff of 400 eV and the PAW files Ca_sv_GW, Hf_sv, O and Ti_sv. The starting structure and the spin came from an earlier search over sites, shapes and spins, in r²SCAN and HSE06 in our DFT code. HSE06 relaxed it at that spin, aiming at forces under 0.05 eV/Å. Each method was then made self-consistent at that one structure and spin, from HSE06's orbitals. The contact term includes VASP's perturbative term for the core's polarisation at O and Ti, which VASP finds with a GGA's potential in every method. It leaves out the frozen core's polarisation at Ca and Hf. No quadrupole coupling is given for Hf, as the field gradient there depends too much on the PAW file or on spin–orbit coupling. The calculation is scalar-relativistic, with no spin–orbit coupling, and so has no g shift and no orbital term. It has no vibrations either. Nuclear spins, moments and abundances are from EasySpin's table, after Stone (IAEA INDC(NDS)-0658 and 0650).", "lab_check": "For nuclei other than transition-metal guests' own, the method passed its check against 73 measured couplings of 45 centres: HSE06's median error in a coupling's size was 7%, with 65 within 30%. DD-PBE0's was 7%, r²SCAN's 10% and PBEsol's 19%. HSE06's median error in 16 measured quadrupole couplings' sizes was 8%, and 58 of 71 centres had the point group of their source's model. Signs weren't checked, and many of the measured values were read from abstracts or from others' tables. Another 8 measured centres have no finished calculation.", "known_error": "In tests in HSE06 on a few centres, the largest coupling of the atom with the most spin changed by up to 7% in a cell twice as large (5 centres, in SiC, AlN, Si₃N₄ and HfO₂), by up to 3% with a higher cutoff and finer grids (9 centres), and by under 1% when relaxed further (10). In the first two of those tests, weaker couplings changed by up to 11% and 6%. All of those were at the Γ point. For five more centres in smaller cells of InGaZnO₄, In₂O₃ and ZnO, three of them at a mean-value point, the higher cutoff and finer grids changed none by over 4%. In narrower gaps the spin reaches further, and the errors are larger: for Se⁺ in Si, in PBEsol, 512 sites on a mesh changed the nearest Si's coupling by about 20%, and a weaker one by over a factor of two. Each PAW file was tested on a few small radicals or free ions, against all-electron X2C in PySCF in the same functional, with the coupling's operator by our own code. Each isotope below has VASP's error in a for the worst test with s-like spin, and for the worst with pure p or d spin, whose a comes from polarisation alone, where there was such a test. Those errors are percentages of the all-electron HSE06 value, and a positive one lies on the side away from zero. With p or d spin, much of r²SCAN's and PBEsol's difference from HSE06 in a is this error in the core's treatment, so b and the atoms' spins compare the functionals more fairly. The field gradients weren't tested in that way. Quadrupole couplings of B, Zn, Ga, Ge and In may be somewhat off. Searching 61 defects again, with three times the random moves, found a lower state at 7 of their 183 stable charges (4%).", "definitions": "Couplings are for H = S·A·I, with the state's whole spin S, and include the sign of the isotope's magnetic moment. The isotropic part a is the contact term. The axial part b is half of the dipolar principal value of largest size, so an axial tensor has a + 2b along its axis and a − b across it. At g = 2, 28.0 MHz splits a line by 1 mT. Vzz is the electric field gradient's principal value of largest size, and η is |Vxx − Vyy|/|Vzz|. In the methods other than HSE06, b and Vzz are from the principal values whose axes lie nearest to HSE06's. An atom's spin is the net spin, in electrons, of all the space that is nearer to it than to any other atom, so a vacancy's is shared among its neighbours. The parts by angular momentum are those within its PAW sphere, which misses much of a diffuse orbital and can take in some of a neighbour's. Places are in Å from the defect's middle. They and the axes are in the Cartesian frame of the primitive cell below. A small v is a vacancy.", "notes": ["In the search this charge was never the lowest, at any Fermi level in the gap, so it would be seen only out of equilibrium, as after light or irradiation."], "structure_in_HSE06": {"in_words": "One Ca lies on a 7-fold site of Hf, with 7 O at 2.19 to 2.53 Å. One Ti lies on a 7-fold site of Hf, with 6 O at 1.84 to 2.16 Å. Those two atoms are 3.89 Å apart.", "atoms_as_element_x_y_z_spin": ["Ca -1.38 1.34 0.31 0.01", "Ti 1.38 -1.34 -0.31 -0.02", "O -0.23 -2.23 -0.41 0.01", "O 0.80 0.12 0.71 0.40", "O 0.69 -0.54 -1.97 0.01", "O 2.50 -2.71 -1.32 0.00", "O 2.11 -2.50 1.23 0.00", "O 2.98 -0.09 -1.06 0.00", "O -0.23 3.03 -0.45 0.00", "O -2.17 -0.15 -1.19 0.00", "O -0.64 2.09 2.32 0.00", "O -2.63 -0.22 1.57 0.00", "O -3.10 2.60 1.39 0.00", "O -2.65 2.53 -1.39 0.00", "O 2.72 0.05 1.69 0.57"]}, "spin_on_all_atoms_by_element": {"HSE06": {"Ca": 0.01, "Hf": -0.02, "O": 1.04, "Ti": -0.02}, "DD-PBE0": {"Ca": 0.01, "Hf": -0.02, "O": 1.04, "Ti": -0.02}, "r²SCAN": {"Ca": 0.01, "Hf": -0.02, "O": 1.04, "Ti": -0.02}, "PBEsol": {"Ca": 0.01, "Hf": -0.01, "O": 1.02, "Ti": -0.02}}, "isotopes": {"⁴³Ca": {"I": "7/2", "γ/2π_MHz/T": -2.869, "Q_barn": -0.0408, "natural_abundance_percent": 0.135, "tests_on_radicals": {"with s-like spin": {"all_electron_a_in_HSE06_MHz": -299, "VASP's_error_percent": {"HSE06": 2, "r²SCAN": 3, "PBEsol": 3}}, "VASP's_error_in_b_in_HSE06_percent": -3}}, "⁴⁷Ti": {"I": "5/2", "γ/2π_MHz/T": -2.404, "Q_barn": 0.302, "natural_abundance_percent": 7.44, "tests_on_radicals": {"with pure d spin": {"all_electron_a_in_HSE06_MHz": 54.8, "VASP's_error_percent": {"HSE06": 21, "r²SCAN": -7}}, "with s-like spin": {"all_electron_a_in_HSE06_MHz": -40.1, "VASP's_error_percent": {"HSE06": -18, "r²SCAN": 28, "PBEsol": -20}}, "VASP's_error_in_b_in_HSE06_percent": 6}}, "¹⁷O": {"I": "5/2", "γ/2π_MHz/T": -5.774, "Q_barn": -0.0256, "natural_abundance_percent": 0.038, "tests_on_radicals": {"with s-like spin": {"all_electron_a_in_HSE06_MHz": -275, "VASP's_error_percent": {"HSE06": 3, "r²SCAN": 15, "PBEsol": 6}}, "with pure p spin": {"all_electron_a_in_HSE06_MHz": -58.8, "VASP's_error_percent": {"HSE06": 5, "r²SCAN": 69, "PBEsol": 19}}, "VASP's_error_in_b_in_HSE06_percent": 2}}, "¹⁷⁷Hf": {"I": "7/2", "γ/2π_MHz/T": 1.728, "Q_barn": 3.37, "natural_abundance_percent": 18.6, "tests_on_radicals": {"with pure d spin": "none", "with s-like spin": {"all_electron_a_in_HSE06_MHz": 511, "VASP's_error_percent": {"HSE06": 10, "r²SCAN": 10, "PBEsol": 12}}, "VASP's_error_in_b_in_HSE06_percent": -7}}}, "about_the_shells": "No symmetry was imposed on the runs. The approximate point group has those of the crystal's operations that keep the nearby atoms within 0.07 Å (0.2 Å in a flexible network, if its bonds match), and the main spins and their couplings within 15%, in HSE06 or on a mesh if one was run. Spins and tensors are averaged over it, since the supercell and its k-point often have less symmetry than the defect. Where they split like nuclei by more than that, the group found is too low. A shell is the nuclei of one element that lie about as far from the defect's middle and whose principal values match within about 5% of the largest, by symmetry or by chance. Its values are their mean, and its place, neighbours and axis are those of one of them. Only the defect's own atoms, those with the most spin and the most strongly coupled are given, and none that lies nearly as close to the defect's image in the next cell. The values are for one frozen structure, whose spin can be gathered on fewer atoms than ESR finds. A real centre that hops or tunnels between like distortions shows their average, and one on another of the host's sites may differ.", "approximate_point_group": "C1", "shells": [{"nucleus": "⁴³Ca", "count": 1, "role": "the defect's own", "place_Å": "-1.38 1.34 0.31", "from_the_nearest_atom_with_the_most_spin_Å": 4.51, "neighbours": "7 O at 2.19 to 2.53 Å", "spin_on_each_atom": {"HSE06": 0.006, "DD-PBE0": 0.006, "r²SCAN": 0.007, "PBEsol": 0.007}, "spin_in_its_sphere_in_HSE06": {"s": 0.001, "p": 0.001, "d": 0.002}, "isotropic_a_MHz": {"HSE06": -3.68, "DD-PBE0": -3.73, "r²SCAN": -3.92, "PBEsol": -3.48}, "axial_b_MHz": {"HSE06": -0.88, "DD-PBE0": -0.89, "r²SCAN": -0.95, "PBEsol": -0.94}, "principal_values_in_HSE06_MHz": [-5.43, -2.8, -2.8], "axis_of_b_in_HSE06": "0.83 -0.55 0.12", "quadrupole_coupling_eQVzz/h_MHz": {"HSE06": -4.99, "DD-PBE0": -4.99, "r²SCAN": -5.0, "PBEsol": -4.84}, "η_in_HSE06": 0.68}, {"nucleus": "⁴⁷Ti", "count": 1, "role": "the defect's own", "place_Å": "1.38 -1.34 -0.31", "from_the_nearest_atom_with_the_most_spin_Å": 2.78, "neighbours": "6 O at 1.84 to 2.16 Å", "spin_on_each_atom": {"HSE06": -0.024, "DD-PBE0": -0.023, "r²SCAN": -0.022, "PBEsol": -0.016}, "spin_in_its_sphere_in_HSE06": {"s": -0.001, "p": -0.002, "d": -0.023}, "isotropic_a_MHz": {"HSE06": 2.16, "DD-PBE0": 2.06, "r²SCAN": 3.02, "PBEsol": 1.53}, "core's_part_of_a_in_HSE06_MHz": -1.28, "axial_b_MHz": {"HSE06": 0.09, "DD-PBE0": 0.1, "r²SCAN": 0.11, "PBEsol": 0.17}, "principal_values_in_HSE06_MHz": [2.34, 2.16, 1.98], "quadrupole_coupling_eQVzz/h_MHz": {"HSE06": -19.9, "DD-PBE0": -20.0, "r²SCAN": -20.7, "PBEsol": -20.2}, "η_in_HSE06": 0.55}, {"nucleus": "¹⁷O", "count": 1, "role": "the one with the most spin in HSE06", "place_Å": "2.72 0.05 1.69", "neighbours": "3 Hf at 2.15 to 2.18 Å and 1 O at 2.16 Å", "spin_on_each_atom": {"HSE06": 0.569, "DD-PBE0": 0.563, "r²SCAN": 0.54, "PBEsol": 0.488}, "spin_in_its_sphere_in_HSE06": {"s": 0.013, "p": 0.487}, "isotropic_a_MHz": {"HSE06": -70.8, "DD-PBE0": -67.3, "r²SCAN": -97.9, "PBEsol": -46.9}, "core's_part_of_a_in_HSE06_MHz": 79.1, "axial_b_MHz": {"HSE06": -92.2, "DD-PBE0": -91.2, "r²SCAN": -87.7, "PBEsol": -77.1}, "principal_values_in_HSE06_MHz": [-255, 22.0, 20.9], "axis_of_b_in_HSE06": "0.79 0.22 0.58", "quadrupole_coupling_eQVzz/h_MHz": {"HSE06": -8.77, "DD-PBE0": -8.65, "r²SCAN": -8.08, "PBEsol": -6.9}, "η_in_HSE06": 0.14}, {"nucleus": "¹⁷O", "count": 1, "place_Å": "0.80 0.12 0.71", "from_the_nearest_atom_with_the_most_spin_Å": 2.16, "neighbours": "1 Ti at 1.87 Å, 1 Hf at 2.12 Å and 1 Ca at 2.53 Å", "spin_on_each_atom": {"HSE06": 0.402, "DD-PBE0": 0.4, "r²SCAN": 0.388, "PBEsol": 0.369}, "spin_in_its_sphere_in_HSE06": {"s": 0.009, "p": 0.344}, "isotropic_a_MHz": {"HSE06": -51.1, "DD-PBE0": -48.2, "r²SCAN": -68.0, "PBEsol": -33.0}, "core's_part_of_a_in_HSE06_MHz": 56.4, "axial_b_MHz": {"HSE06": -64.4, "DD-PBE0": -64.0, "r²SCAN": -61.7, "PBEsol": -56.4}, "principal_values_in_HSE06_MHz": [-180, 14.3, 12.3], "axis_of_b_in_HSE06": "0.92 -0.03 0.38", "quadrupole_coupling_eQVzz/h_MHz": {"HSE06": -6.18, "DD-PBE0": -6.16, "r²SCAN": -5.78, "PBEsol": -5.41}, "η_in_HSE06": 0.55}, {"nucleus": "¹⁷⁷Hf", "count": 1, "place_Å": "1.01 1.04 2.61", "from_the_nearest_atom_with_the_most_spin_Å": 2.18, "neighbours": "7 O at 1.98 to 2.30 Å", "spin_on_each_atom": {"HSE06": -0.014, "DD-PBE0": -0.013, "r²SCAN": -0.013, "PBEsol": -0.01}, "spin_in_its_sphere_in_HSE06": {"s": -0.001, "p": -0.001, "d": -0.014}, "isotropic_a_MHz": {"HSE06": -20.7, "DD-PBE0": -19.8, "r²SCAN": -18.3, "PBEsol": -14.5}, "axial_b_MHz": {"HSE06": 0.71, "DD-PBE0": 0.7, "r²SCAN": 0.69, "PBEsol": 0.67}, "principal_values_in_HSE06_MHz": [-22.1, -20.7, -19.3]}, {"nucleus": "¹⁷⁷Hf", "count": 1, "place_Å": "3.63 1.44 0.30", "from_the_nearest_atom_with_the_most_spin_Å": 2.17, "neighbours": "7 O at 2.04 to 2.21 Å", "spin_on_each_atom": {"HSE06": -0.006, "DD-PBE0": -0.006, "r²SCAN": -0.006, "PBEsol": -0.004}, "spin_in_its_sphere_in_HSE06": {"p": -0.001, "d": -0.005}, "isotropic_a_MHz": {"HSE06": -10.6, "DD-PBE0": -10.4, "r²SCAN": -10.9, "PBEsol": -9.25}, "axial_b_MHz": {"HSE06": -0.53, "DD-PBE0": -0.51, "r²SCAN": -0.53, "PBEsol": -0.39}, "principal_values_in_HSE06_MHz": [-11.6, -10.1, -9.93], "axis_of_b_in_HSE06": "0.47 0.73 -0.50"}, {"nucleus": "¹⁷O", "count": 1, "place_Å": "4.93 -0.48 3.22", "from_the_nearest_atom_with_the_most_spin_Å": 2.73, "neighbours": "3 Hf at 2.05 to 2.13 Å", "spin_on_each_atom": {"HSE06": 0.019, "DD-PBE0": 0.02, "r²SCAN": 0.025, "PBEsol": 0.03}, "spin_in_its_sphere_in_HSE06": {"s": 0.001, "p": 0.017}, "isotropic_a_MHz": {"HSE06": -4.09, "DD-PBE0": -3.94, "r²SCAN": -5.3, "PBEsol": -2.73}, "core's_part_of_a_in_HSE06_MHz": 2.79, "axial_b_MHz": {"HSE06": -3.58, "DD-PBE0": -3.66, "r²SCAN": -4.44, "PBEsol": -4.99}, "principal_values_in_HSE06_MHz": [-11.3, -0.58, -0.45], "axis_of_b_in_HSE06": "0.76 -0.42 0.50", "quadrupole_coupling_eQVzz/h_MHz": {"HSE06": 0.72, "DD-PBE0": 0.68, "r²SCAN": 0.52, "PBEsol": 0.53}, "η_in_HSE06": 0.91}, {"nucleus": "¹⁷⁷Hf", "count": 1, "place_Å": "3.22 -1.61 2.95", "from_the_nearest_atom_with_the_most_spin_Å": 2.15, "neighbours": "7 O at 2.02 to 2.28 Å", "spin_on_each_atom": {"HSE06": -0.002, "DD-PBE0": -0.002, "r²SCAN": -0.002, "PBEsol": -0.001}, "spin_in_its_sphere_in_HSE06": {"d": -0.002}, "isotropic_a_MHz": {"HSE06": -9.37, "DD-PBE0": -9.15, "r²SCAN": -11.1, "PBEsol": -9.61}, "axial_b_MHz": {"HSE06": 0.99, "DD-PBE0": 1.0, "r²SCAN": 0.92, "PBEsol": 1.0}, "principal_values_in_HSE06_MHz": [-10.6, -10.1, -7.38], "axis_of_b_in_HSE06": "0.16 0.82 -0.55"}], "agreement_between_methods": {"about": "Each is against HSE06. The overlap is 1 − Σ|s − s′|/Σ(|s| + |s′|) over all atoms, and is 1 where their spins are the same. The counts and the mean are over the shells above that have a principal value of 5 MHz or more in HSE06, and the mean is of the changes' sizes, in the principal value whose axis lies nearest to that of HSE06's largest. DD-PBE0 has nearly HSE06's share of exact exchange in this host, so their agreement is little test.", "DD-PBE0": {"overlap_of_the_atoms'_spins": 0.99, "shells_with_the_same_sign_of_a": "7 of 7", "same_strongest_shell": true, "mean_change_in_the_largest_principal_value_percent": 2}, "r²SCAN": {"overlap_of_the_atoms'_spins": 0.96, "shells_with_the_same_sign_of_a": "7 of 7", "same_strongest_shell": true, "mean_change_in_the_largest_principal_value_percent": 11}, "PBEsol": {"overlap_of_the_atoms'_spins": 0.9, "shells_with_the_same_sign_of_a": "7 of 7", "same_strongest_shell": true, "mean_change_in_the_largest_principal_value_percent": 14}}, "host_crystal": {"space_group": "P2_1/c", "primitive_cell_Å": ["5.1136 0.0000 -0.0068", "0.0000 5.1816 0.0000", "-0.8647 0.0000 5.2237"], "supercell_matrix": [[-1, 2, -1], [1, 2, 1], [2, -1, -1]], "nearest_image_Å": 12.4}, "run_times": ["a rough start in PBEsol or PBEsol+U, an HSE06 relaxation, and the couplings in HSE06 and then in the three other methods, in VASP (144 atoms): 8,806 s on 16 vCPUs (AMD EPYC)."]}